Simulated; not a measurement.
{"formula": "RhPd2Sb6", "space_group": "P-31m", "property": "relaxed structure and formation energy", "method": {"name": "r²SCAN", "program": "dft", "known_error": "On compounds other than oxides and halides in our tests, it missed measured formation enthalpies by 0.06 eV per atom and volumes by 1.6% on average. Its competing phases and elements may have used any of our builds. Put on one zero, their energies agreed within 0.13 meV per atom in nine of ten, but about one magnetic run in fifty ended in another state."}, "notes": ["A learned potential took the relaxation's first steps, and DFT finished it. No distortion of lower symmetry was looked for, except any that an order of spins or orbitals brings, so the crystal may be unstable against one.", "The values with spin–orbit coupling rest on a further run, with no atom moved. All the others leave it out.", "The hull is built from a list of measured and predicted phases of these elements, in the same method. Most of those were relaxed by a learned potential and then loosely by DFT, which in a few left the potential's cell as it was.", "In our tests the cohesive energies of 22 transition metals missed by 0.4 eV per atom on average, and a compound carries its elements' errors in proportion.", "The states at the Fermi level are averaged over about 0.1 eV.", "The formation energy is relative to fcc Rh, fcc Pd (ferromagnetic in r²SCAN, unlike the real metal; the moments lower that metal by about 10 meV per Pd atom) and rhombohedral Sb.", "Our list of phases has no other structure of this formula, so none was compared."], "structure": {"cell": {"a": 6.827, "c": 5.236}, "sites": [["Rh", "1a", 0, 0, 0], ["Pd", "2d", "1/3", "2/3", 0.5], ["Sb", "6k", 0.3534, 0, 0.2172]], "relaxed_in": "r²SCAN", "before_relaxation": {"source": "a calculated one from the Alexandria database", "space_group": "P-31m", "cell": {"a": 6.862, "c": 5.292}, "sites": [["Rh", "1a", 0, 0, 0], ["Pd", "2d", "1/3", "2/3", 0.5], ["Sb", "6k", 0.3532, 0, 0.2168]]}}, "values": {"formation_energy_eV_per_atom": -0.319, "energy_above_hull_meV_per_atom": 88, "cohesive_energy_eV_per_atom": 3.53, "band_gap_eV": 0.0, "states_at_fermi_level_per_eV_per_atom": 0.4, "unenhanced_sommerfeld_coefficient_mJ_per_K2_per_mol_of_atoms": 0.94, "density_g_per_cm3": 8.22, "volume_Å3_per_atom": 23.48, "magnetic_order": "none", "formation_energy_with_spin_orbit_eV_per_atom": -0.316, "band_gap_with_spin_orbit_eV": 0.0, "states_at_fermi_level_with_spin_orbit_per_eV_per_atom": 0.39, "dimensions_of_bonding": 3, "is_polar": false, "nearest_neighbours_Å": {"Pd–Sb": 2.66, "Rh–Sb": 2.67}, "neighbours": {"Rh": "6 Sb at 2.67 Å", "Pd": "6 Sb at 2.66 Å [octahedron, angles 84 to 92°]", "Sb": "2 Pd at 2.66 Å, 1 Rh at 2.67 Å and 1 Sb at 3.03 Å"}, "shortest_distances_of_other_pairs_Å": {"Pd–Pd": 3.94}, "lowest_mixture_of_other_formulas": [{"formula": "RhSb3", "space_group": "Im-3", "share_of_atoms": 0.444, "formation_energy_eV_per_atom": -0.443, "structure_is_from": "the Materials Project"}, {"formula": "PdSb2", "space_group": "Pa-3", "share_of_atoms": 0.333, "formation_energy_eV_per_atom": -0.344, "structure_is_from": "the Materials Project"}, {"formula": "PdSb", "space_group": "P6_3/mmc", "share_of_atoms": 0.222, "formation_energy_eV_per_atom": -0.429, "structure_is_from": "the Materials Project"}], "energy_above_that_mixture_meV_per_atom": 88}, "notes_on_the_results": {"notes": ["No lower state came from starting with parallel spins."]}, "run_times": {"relaxation_and_ground_state": ["The learned potential PET-MAD, first guess at the structure, which DFT may not use (9 atoms): 14 s on 4 vCPUs (AMD EPYC).", "r²SCAN single point, 5 runs (9 atoms): from 8 s (175 k-points, light settings) to 23 s (640 k-points) on 4 vCPUs (AMD EPYC), summing to 70 s.", "r²SCAN relaxation (9 atoms, 252 k-points, 7 steps): 11 s on 16 vCPUs (AMD EPYC).", "r²SCAN single point with band energies (9 atoms, 288 k-points, bands at 157 k-points): 7 s on 16 vCPUs (AMD EPYC).", "r²SCAN single point with density of states (9 atoms, 96 k-points, 768-point k-mesh for the density of states): 18 s on 4 vCPUs (AMD EPYC).", "r²SCAN+SOC single point with density of states (9 atoms, 96 k-points, 768-point k-mesh for the density of states): 23 s on 16 vCPUs (AMD EPYC).", "Together these used 18 vCPU-minutes."]}}